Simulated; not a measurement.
{"formula": "Li4Ni3Fe(PO4)4", "space_group": "Pm", "property": "electric field gradients and quadrupole couplings", "method": {"name": "r²SCAN+U (U = 2.4 eV on Ni and 2.5 eV on Fe)", "program": "our DFT code", "known_error": "In our tests on 74 crystals, none a known magnet or with a U, 83 quadrupole couplings lay typically 10% from the measured ones, but small ones can be far off, and in four salts with nearly degenerate d orbitals Fe's Mössbauer splittings were mostly 1.6 to 3 times too large."}, "notes": ["The gradients are for atoms at rest. Vzz is the tensor's principal value of largest size. A coupling is the size of eQVzz/h, for the isotope's tabulated quadrupole moment Q (Stone, IAEA, INDC(NDS)-0833, 2021). A site's number counts its element's sites in the structure's order.", "The gradients are those of the magnetic state, whose order, uneven filling of the orbitals or slight distortion can give a site a gradient or an asymmetry that the structure's symmetry forbids. Where it makes a site's atoms differ, the largest is given. An NQR line leaves out the hyperfine field of that order, which would split it.", "The remaining notes are on the crystal's structure and ground state.", "In our tests on oxides, the gap in r²SCAN with a U missed measured ones by 0.5 eV on average, and was about as often too wide as too narrow.", "r²SCAN+U can choose the wrong magnetic order, or give one to a crystal that really has none."], "caution": "Some of these results are doubtful; see the notes after them.", "structure": {"cell": {"a": 4.679, "b": 5.895, "c": 10.104, "beta": 90.13}, "sites": [["Li", "2c", 0, 0.2498, 0], ["Li", "2c", 0.5005, 0.2514, 0.4947], ["Ni", "1a", 0.0166, 0, 0.7193], ["Ni", "1a", 0.4825, 0, 0.2233], ["Ni", "1b", 0.9814, 0.5, 0.2733], ["Fe", "1b", 0.5271, 0.5, 0.7745], ["P", "1a", 0.5815, 0, 0.9039], ["P", "1a", 0.9172, 0, 0.4031], ["P", "1b", 0.0836, 0.5, 0.5864], ["P", "1b", 0.4149, 0.5, 0.0942], ["O", "1a", 0.2424, 0, 0.3983], ["O", "1a", 0.2563, 0, 0.8974], ["O", "1a", 0.7002, 0, 0.0462], ["O", "1a", 0.7963, 0, 0.545], ["O", "1b", 0.208, 0.5, 0.4449], ["O", "1b", 0.2926, 0.5, 0.9527], ["O", "1b", 0.7407, 0.5, 0.0977], ["O", "1b", 0.7586, 0.5, 0.5881], ["O", "2c", 0.2195, 0.2915, 0.6578], ["O", "2c", 0.2759, 0.2921, 0.1649], ["O", "2c", 0.7228, 0.2051, 0.8318], ["O", "2c", 0.7766, 0.2068, 0.3315]], "relaxed_in": "r²SCAN+U (U = 2.4 eV on Ni and 2.5 eV on Fe)", "starting_structure": "a calculated one from the Materials Project"}, "values": {"sites": {"Li1": {"Vzz_1e21_V_per_m2": -0.08, "asymmetry": 0.22, "Vzz_axis": "at 35° to its shortest bond (to O)", "isotope": "7Li", "quadrupole_coupling_size_MHz": 0.077, "highest_NQR_line_MHz": 0.039}, "Li2": {"Vzz_1e21_V_per_m2": -0.068, "asymmetry": 0.75, "Vzz_axis": "at 39° to its shortest bond (to O)", "isotope": "7Li", "quadrupole_coupling_size_MHz": 0.066, "highest_NQR_line_MHz": 0.036}, "Ni1": {"Vzz_1e21_V_per_m2": -1.22, "asymmetry": 0.18, "isotope": "61Ni", "quadrupole_coupling_size_MHz": 4.77, "highest_NQR_line_MHz": 2.4}, "Ni2": {"Vzz_1e21_V_per_m2": -0.69, "asymmetry": 0.07, "isotope": "61Ni", "quadrupole_coupling_size_MHz": 2.69, "highest_NQR_line_MHz": 1.35}, "Ni3": {"Vzz_1e21_V_per_m2": -1.75, "asymmetry": 0.15, "isotope": "61Ni", "quadrupole_coupling_size_MHz": 6.85, "highest_NQR_line_MHz": 3.44}, "Fe": {"Vzz_1e21_V_per_m2": 17.5, "asymmetry": 0.39}, "P1": {"Vzz_1e21_V_per_m2": -1.61, "asymmetry": 0.76}, "P2": {"Vzz_1e21_V_per_m2": -1.59, "asymmetry": 0.56}, "P3": {"Vzz_1e21_V_per_m2": -1.56, "asymmetry": 0.4}, "P4": {"Vzz_1e21_V_per_m2": -1.56, "asymmetry": 0.53}, "O1": {"Vzz_1e21_V_per_m2": 8.92, "asymmetry": 0.36, "isotope": "17O", "quadrupole_coupling_size_MHz": 5.52, "highest_NQR_line_MHz": 1.62}, "O2": {"Vzz_1e21_V_per_m2": 8.76, "asymmetry": 0.37, "isotope": "17O", "quadrupole_coupling_size_MHz": 5.42, "highest_NQR_line_MHz": 1.59}, "O3": {"Vzz_1e21_V_per_m2": 8.88, "asymmetry": 0.38, "isotope": "17O", "quadrupole_coupling_size_MHz": 5.5, "highest_NQR_line_MHz": 1.61}, "O4": {"Vzz_1e21_V_per_m2": 9.05, "asymmetry": 0.42, "isotope": "17O", "quadrupole_coupling_size_MHz": 5.6, "highest_NQR_line_MHz": 1.63}, "O5": {"Vzz_1e21_V_per_m2": 8.83, "asymmetry": 0.45, "isotope": "17O", "quadrupole_coupling_size_MHz": 5.46, "highest_NQR_line_MHz": 1.58}, "O6": {"Vzz_1e21_V_per_m2": 8.33, "asymmetry": 0.3, "isotope": "17O", "quadrupole_coupling_size_MHz": 5.16, "highest_NQR_line_MHz": 1.52}, "O7": {"Vzz_1e21_V_per_m2": 8.76, "asymmetry": 0.39, "isotope": "17O", "quadrupole_coupling_size_MHz": 5.42, "highest_NQR_line_MHz": 1.58}, "O8": {"Vzz_1e21_V_per_m2": 8.43, "asymmetry": 0.28, "isotope": "17O", "quadrupole_coupling_size_MHz": 5.22, "highest_NQR_line_MHz": 1.54}, "O9": {"Vzz_1e21_V_per_m2": 8.63, "asymmetry": 0.52, "isotope": "17O", "quadrupole_coupling_size_MHz": 5.34, "highest_NQR_line_MHz": 1.53}, "O10": {"Vzz_1e21_V_per_m2": 8.19, "asymmetry": 0.69, "isotope": "17O", "quadrupole_coupling_size_MHz": 5.07, "highest_NQR_line_MHz": 1.41}, "O11": {"Vzz_1e21_V_per_m2": 7.92, "asymmetry": 0.53, "isotope": "17O", "quadrupole_coupling_size_MHz": 4.9, "highest_NQR_line_MHz": 1.4}, "O12": {"Vzz_1e21_V_per_m2": 8.2, "asymmetry": 0.7, "isotope": "17O", "quadrupole_coupling_size_MHz": 5.08, "highest_NQR_line_MHz": 1.41}}}, "ground_state": {"method": "r²SCAN+U", "program": "our DFT code", "energy_above_hull_meV_per_atom": 2, "magnetic_order": "ferrimagnetic"}, "notes_on_the_results": {"notes": ["The gradient at Ni1, Ni2 and Ni3 is less sure than the known error says. In our repeats of gradients over 0.3 × 10²¹ V/m² that passed our other checks, our DFT code's and VASP's sizes differed by over a quarter at 17 of 48 sites of Ni and 12 of 44 of Ir, against 4% of all others.", "The remaining notes are on the crystal's structure and ground state.", "The electrons with a U may settle in several states, and this is the lowest that a search found in this cell."]}, "run_times": {"this_property": ["Our DFT code, r²SCAN+U single point with electric field gradients (28 atoms, 128 k-points, spin-polarised): 84 s on 16 vCPUs (Intel Xeon)."]}}